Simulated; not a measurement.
{"formula": "V5As", "space_group": "Cmmm", "property": "magnetic ground state among collinear orders", "method": {"name": "r²SCAN", "program": "dft", "known_error": "On metals of V to Ni other than oxides and halides in our tests, it told rightly whether a magnet has a net moment or is an antiferromagnet in 82 of 96, made strong magnets' net moments 14% too large on average, and gave moments to 13 of 22 that have no magnetic order. Its competing phases and elements may have used any of our builds. Put on one zero, their energies agreed within 0.13 meV per atom in nine of ten, but about one magnetic run in fifty ended in another state."}, "notes": ["The moments are spins alone, and a site's is that within a sphere whose radius is about 0.4 of its atom's shortest bond.", "A label such as V1 counts that element's sites, in the structure's order.", "The polarisation is averaged over about 0.1 eV.", "Moments that are too large can reverse the polarisation's sign, as they do in iron.", "In our tests r²SCAN made most magnetic metals' net moments too large, a few by over half. A weak moment can be several times too large, and even a large one may not be real."], "caution": "Some of these results are doubtful; see the notes after them.", "structure": {"cell": {"a": 4.095, "b": 12.174, "c": 3.199}, "sites": [["V", "2a", 0, 0, 0], ["V", "4i", 0, 0.3306, 0], ["V", "4j", 0, 0.1613, 0.5], ["As", "2c", 0.5, 0, 0.5]], "relaxed_in": "r²SCAN", "starting_structure": "a calculated one from the Alexandria database"}, "values": {"magnetic_order": "ferromagnetic", "kind_of_order_is_decided_in_this_method": true, "net_moment_μB_per_formula_unit": 0.34, "magnetisation_T": 0.049, "site_moments_μB": {"V1": 0.39, "V2": 0.13, "V3": -0.17}, "spin_polarisation_at_fermi_level_percent": 8, "list_of_orders": [{"order": "parallel spins", "energy_meV_per_magnetic_atom": 0}, {"order": "spins opposed in all of the V2–V2 pairs at 2.84 Å and all of the V1–V1 pairs at 3.20 Å", "energy_meV_per_magnetic_atom": 12.8}, {"order": "spins opposed in all of the V1–V1 pairs at 3.20 Å (0.3 μB on only 1/5 of the V)", "energy_meV_per_magnetic_atom": 15.1}]}, "ground_state": {"method": "r²SCAN", "program": "dft", "energy_above_hull_meV_per_atom": 74}, "notes_on_the_results": {"notes": ["By their coarse meshes of k-points, the list's energies can be several meV off.", "DFT often gives a metal weak moments that the real one lacks, so this one's may not be real.", "This is the lowest state found from ten collinear starts. The list's distances and energies, per magnetic atom, are from rougher runs with fewer k-points, on the structure relaxed from parallel spins. With the two compared states relaxed and with the full k-points, the best other state lies 10.9 meV per magnetic atom higher. The list leaves out the state without moments, which lies at +18.2. The atoms that count as magnetic here are 1/5 of the V."]}}